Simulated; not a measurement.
{"formula": "Ba3TeO6", "space_group": "Fm-3m", "property": "orbital make-up of the electronic states", "method": {"name": "r²SCAN, with Löwdin's projections of the states", "program": "our DFT code", "known_error": "In our tests on 61 crystals, our DFT code and VASP agreed within 0.05 eV on a centre and 1 point on a share nine times in ten, but another choice of orbitals often changes a share by 10 to 60% of itself, and typically moves a centre by 0.1 eV, or by 0.3 for an early metal's d and 0.7 for a metal's p."}, "notes": ["Our DFT code projects the states on free atoms' orbitals, made orthogonal by Löwdin's method, and our own script averages over energy, so counts and shares are approximate.", "A shell's centre is the mean energy of the middle 80% of its filled states, over all its element's atoms, and its marks are the means around their 10% and 90% points. Its count includes its share of the bonds, so a formally empty shell has one too.", "What a shell has below the lowest energy that is counted, as in the 2s bands of N, O and F, is left out, so its count can be short.", "Energies are from the valence-band top, and states are counted down to −12 eV, or −17 for Ba 5p and Te 5s. A shell may have gaps between its marks, so its centre is a mean and needn't be a level. Weight in a distant band can pull a mark far out, and the centre too.", "The shares of the highest filled and the lowest empty state are means over any states that are degenerate with them. Those within 0.3 eV can differ, since a flatter band nearby can outweigh that state.", "The empty d shell of Ba is projected on for the shares, and not for the counts.", "The d shell of Ba is wide enough to take in part of the neighbours' states, so its weight in the filled states can be too high.", "These states are calculated without spin–orbit coupling, which would split Ba 5p and Te 5p.", "The remaining notes are on the crystal's structure and ground state.", "The gap in r²SCAN is typically 20 to 30% too narrow, by our tests."], "caution": "Some of these results are doubtful; see the notes after them.", "values": {"filled_shells": {"Ba 5p": {"electrons_per_atom": 5.9, "centre_eV": -11.12, "lower_mark_eV": -11.7, "upper_mark_eV": -8.8}, "Te 5s": {"electrons_per_atom": 0.7, "centre_eV": -8.32, "lower_mark_eV": -10.7, "upper_mark_eV": -7.4}, "Te 5p": {"electrons_per_atom": 1.2, "centre_eV": -4.31, "lower_mark_eV": -6.0, "upper_mark_eV": -3.8}, "O 2p": {"electrons_per_atom": 5.2, "centre_eV": -1.66, "lower_mark_eV": -4.9, "upper_mark_eV": -0.3}}, "shares_within_0.3_eV_of_the_valence_band_top_percent": {"O 2p": 95, "Ba 5d": 2, "the rest": 2}, "shares_within_0.3_eV_of_the_conduction_band_bottom_percent": {"O 2p": 22, "Te 5s": 13, "Ba 5d": 3, "the rest": 62}, "shares_of_the_highest_filled_state_percent": {"O 2p": 99, "the rest": 1}, "shares_of_the_lowest_empty_state_percent": {"O 2p": 19, "Te 5s": 12, "the rest": 69}}, "structure": {"cell": {"a": 8.836}, "sites": [["Ba", "4a", 0, 0, 0], ["Ba", "8c", 0.25, 0.25, 0.25], ["Te", "4b", 0.5, 0.5, 0.5], ["O", "24e", 0.2819, 0, 0]], "relaxed_in": "r²SCAN", "starting_structure": "a calculated one from the Open Quantum Materials Database"}, "ground_state": {"method": "r²SCAN", "program": "our DFT code", "energy_above_hull_meV_per_atom": 56, "magnetic_order": "none"}, "notes_on_the_results": {"notes": ["The highest energy at which Ba 5p holds most of the states is −9.71 eV, and the next band begins 1.15 eV above that.", "The rest of the states lies in shells that aren't named, such as most elements' outer s, or in no orbital, as between the atoms. At the conduction-band bottom it is so large that the named shells are a poor description. Most metals' empty p shells aren't projected on, so their neighbours' counts and shares take in part of that weight.", "The remaining notes are on the crystal's structure and ground state.", "The crystal lies 56 meV per atom above another structure of this formula, one built by analogy with a form of Sr₃TeO₆, in space group P-1."]}, "run_times": {"this_property": ["Our DFT code, r²SCAN single point with density of states, 2 runs (10 atoms, 5×5×5 k-mesh, 11×11×11 k-mesh for the density of states): 5 to 9 s each on 16 vCPUs (Intel Xeon).", "Of these, the runs added for the analysis of the shells (methods run: r²SCAN) used 2.4 vCPU-minutes.", "Of these, the runs added for the analysis of the band edges (methods run: r²SCAN) used 80 vCPU-seconds.", "A calculation may also rest on runs that weren't added for it."]}}